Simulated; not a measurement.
{"formula": "BaCoTeO5", "space_group": "C2/c", "property": "magnetic ground state among collinear orders", "method": {"name": "r²SCAN+U (U = 2.3 eV on Co)", "program": "dft", "known_error": "On oxides and halides with a U in our tests, it told rightly whether a magnet has a net moment or is an antiferromagnet in 158 of 184, missed measured ordered moments by 0.3 μB on average, and gave an order to 10 of 11 that really have none. Its competing phases and elements may have used one too. Put on one zero, their energies agreed within 0.13 meV per atom in nine of ten, but about one magnetic run in fifty ended in another state."}, "notes": ["The moments are spins alone, and a site's is that within a sphere whose radius is about 0.4 of its atom's shortest bond.", "A label such as O2 counts that element's sites, in the structure's order.", "The values with spin–orbit coupling rest on a further run, with no atom moved and the spins started along c. All the others leave it out.", "In our tests on oxides, the gap in r²SCAN with a U missed measured ones by 0.5 eV on average, and was about as often too wide as too narrow."], "caution": "Some of these results are doubtful; see the notes after them.", "values": {"magnetic_order": "antiferromagnetic", "kind_of_order_is_decided_in_this_method": true, "net_moment_μB_per_formula_unit": 0.0, "site_moments_μB": {"Co": [2.5, -2.5], "O2": [0.03, -0.03], "O3": [0.03, -0.03]}, "with_spin_orbit": {"sizes_of_spin_moments_μB": {"Co": 2.5}}, "without_it_on_the_same_k_points": {"sizes_of_spin_moments_μB": {"Co": 2.5}}, "list_of_orders": [{"order": "the ground state's order (spins opposed in all of the Co–Co pairs at 4.17 Å and none at 5.26 Å)", "energy_meV_per_magnetic_atom": -6.7}, {"order": "spins opposed in half of the Co–Co pairs at 4.17 Å and half at 5.26 Å", "energy_meV_per_magnetic_atom": -5.6}, {"order": "spins opposed in none of the Co–Co pairs at 4.17 Å and all at 5.26 Å", "energy_meV_per_magnetic_atom": -4.9}, {"order": "spins opposed in all of the Co–Co pairs at 4.17 Å and half at 5.26 Å", "energy_meV_per_magnetic_atom": -4.0}, {"order": "parallel spins", "energy_meV_per_magnetic_atom": 0}]}, "structure": {"cell": {"a": 6.959, "b": 9.649, "c": 7.454, "beta": 112.23}, "sites": [["Ba", "4e", 0, 0.3367, 0.25], ["Co", "4e", 0, 0.6924, 0.25], ["Te", "4a", 0, 0, 0], ["O", "4e", 0, 0.0605, 0.25], ["O", "8f", 0.0912, 0.1843, 0.5873], ["O", "8f", 0.2154, 0.4389, 0.9225]], "relaxed_in": "r²SCAN+U (U = 2.3 eV on Co)", "starting_structure": "a calculated one from the Alexandria database"}, "ground_state": {"method": "r²SCAN+U", "program": "dft", "energy_above_hull_meV_per_atom": 32}, "notes_on_the_results": {"notes": ["By their coarse meshes of k-points, the list's energies can be several meV off.", "Spins are opposed in all of the Co–Co pairs at 4.17 Å and in none at 5.26 Å. The spins form alternating (100) layers, 3.2 Å apart.", "This is the lowest state found from 11 collinear starts. The list's distances and energies, per Co, are from rougher runs with fewer k-points, on the structure relaxed from parallel spins. With the full k-points, and relaxed only where that promised a gain, this state lies 6.7 meV per Co below parallel spins. Relaxing this order promised next to no gain, so its structure is the one to which the parallel start relaxed. The list leaves out further states, from −3.7 up.", "The electrons with a U may settle in several states, and this is the lowest that a search found in this cell."]}}